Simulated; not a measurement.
{"formula": "SrBiSbO6", "space_group": "P-31c", "property": "infrared spectrum", "method": {"name": "r²SCAN, from the harmonic vibrations at Γ and the Born charges", "program": "dft", "known_error": "In our tests of r²SCAN on 200 measured infrared and Raman lines of 41 crystals, half of the frequencies were within 1.6% and nine in ten within 7%, soft ones worst, but no intensity was compared with a measurement."}, "notes": ["By symmetry, the optical modes are 3A1g + 8Eg, seen in Raman spectra alone; 5A2u + 9Eu, seen in infrared spectra alone; and 4A1u + 5A2g, seen in neither.", "Only a few kinds of bond are examined in naming a mode's motion, so it may also stretch others.", "The lines are at their harmonic, transverse frequencies. Stability away from Γ wasn't calculated. Intensities are areas, averaged over directions and for a mole of the formula as it's written. A relative one has the largest as 100, and is null where symmetry forbids the line. Brackets give the direction of the field that is absorbed. Only the main shares of the kinetic energy are given.", "The values leave out spin–orbit coupling.", "The remaining notes are on the crystal's structure and ground state.", "The gap in r²SCAN is typically 20 to 30% too narrow, by our tests."], "values": {"infrared_active_lines": 14, "strongest_line_cm-1": 482, "its_intensity_km_per_mol": 2595, "total_intensity_km_per_mol": 5308, "highest_polar_longitudinal_frequency_cm-1": 649, "lines": [{"frequency_cm-1": 56, "symmetry": "Eg", "relative_intensity": null, "raman_active": true, "kinetic_energy": "Bi 51%, Sb 28%, O 21%"}, {"frequency_cm-1": 78, "symmetry": "A2g", "relative_intensity": null, "raman_active": false, "kinetic_energy": "Bi 70%, O 18%"}, {"frequency_cm-1": 109, "symmetry": "Eu (⊥ c)", "relative_intensity": 0, "raman_active": false, "kinetic_energy": "Sr 99%"}, {"frequency_cm-1": 116, "symmetry": "A2u (∥ c)", "relative_intensity": 0, "raman_active": false, "kinetic_energy": "Sb 49%, Bi 38%"}, {"frequency_cm-1": 116, "symmetry": "A2g", "relative_intensity": null, "raman_active": false, "kinetic_energy": "Sb 66%, Bi 21%"}, {"frequency_cm-1": 124, "symmetry": "Eu (⊥ c)", "relative_intensity": 5, "raman_active": false, "kinetic_energy": "Sr 83%"}, {"frequency_cm-1": 132, "symmetry": "A2u (∥ c)", "relative_intensity": 5, "raman_active": false, "kinetic_energy": "Sr 69%, O 19%"}, {"frequency_cm-1": 175, "symmetry": "Eu (⊥ c)", "relative_intensity": 1, "raman_active": false, "kinetic_energy": "O 96%"}, {"frequency_cm-1": 175, "symmetry": "A1u", "relative_intensity": null, "raman_active": false, "kinetic_energy": "Sr 99%"}, {"frequency_cm-1": 193, "symmetry": "Eg", "relative_intensity": null, "raman_active": true, "kinetic_energy": "O 92%"}, {"frequency_cm-1": 242, "symmetry": "A2u (∥ c)", "relative_intensity": 0, "raman_active": false, "kinetic_energy": "O 75%"}, {"frequency_cm-1": 250, "symmetry": "A2g", "relative_intensity": null, "raman_active": false, "kinetic_energy": "O 92%"}, {"frequency_cm-1": 252, "symmetry": "Eu (⊥ c)", "relative_intensity": 19, "raman_active": false, "kinetic_energy": "O 43%, Bi 38%, Sb 18%"}, {"frequency_cm-1": 258, "symmetry": "Eg", "relative_intensity": null, "raman_active": true, "kinetic_energy": "Bi 39%, O 37%, Sb 24%"}, {"frequency_cm-1": 270, "symmetry": "A1u", "relative_intensity": null, "raman_active": false, "kinetic_energy": "O 100%"}, {"frequency_cm-1": 283, "symmetry": "Eu (⊥ c)", "relative_intensity": 24, "raman_active": false, "kinetic_energy": "O 55%, Sb 41%"}, {"frequency_cm-1": 287, "symmetry": "A1g", "relative_intensity": null, "raman_active": true, "kinetic_energy": "O 100%"}, {"frequency_cm-1": 291, "symmetry": "Eg", "relative_intensity": null, "raman_active": true, "kinetic_energy": "O 65%, Sb 34%"}, {"frequency_cm-1": 458, "symmetry": "Eu (⊥ c)", "relative_intensity": 8, "raman_active": false, "kinetic_energy": "O 98%", "motion": "stretches Bi–O"}, {"frequency_cm-1": 465, "symmetry": "Eg", "relative_intensity": null, "raman_active": true, "kinetic_energy": "O 99%", "motion": "stretches Bi–O"}, {"frequency_cm-1": 482, "symmetry": "Eu (⊥ c)", "relative_intensity": 100, "raman_active": false, "kinetic_energy": "O 89%", "motion": "stretches Sb–O and Bi–O"}, {"frequency_cm-1": 491, "symmetry": "Eg", "relative_intensity": null, "raman_active": true, "kinetic_energy": "O 90%", "motion": "stretches Bi–O and Sb–O"}, {"frequency_cm-1": 515, "symmetry": "Eu (⊥ c)", "relative_intensity": 3, "raman_active": false, "kinetic_energy": "O 100%"}, {"frequency_cm-1": 519, "symmetry": "Eg", "relative_intensity": null, "raman_active": true, "kinetic_energy": "O 100%", "motion": "stretches Sb–O"}, {"frequency_cm-1": 519, "symmetry": "A2u (∥ c)", "relative_intensity": 23, "raman_active": false, "kinetic_energy": "O 86%", "motion": "stretches Bi–O"}, {"frequency_cm-1": 544, "symmetry": "A2g", "relative_intensity": null, "raman_active": false, "kinetic_energy": "O 96%", "motion": "stretches Bi–O"}, {"frequency_cm-1": 569, "symmetry": "A2u (∥ c)", "relative_intensity": 9, "raman_active": false, "kinetic_energy": "O 89%", "motion": "stretches Sb–O"}, {"frequency_cm-1": 586, "symmetry": "A1g", "relative_intensity": null, "raman_active": true, "kinetic_energy": "O 100%", "motion": "stretches Bi–O"}, {"frequency_cm-1": 589, "symmetry": "A1u", "relative_intensity": null, "raman_active": false, "kinetic_energy": "O 99%", "motion": "stretches Bi–O"}, {"frequency_cm-1": 615, "symmetry": "Eu (⊥ c)", "relative_intensity": 4, "raman_active": false, "kinetic_energy": "O 96%", "motion": "stretches Sb–O"}, {"frequency_cm-1": 619, "symmetry": "Eg", "relative_intensity": null, "raman_active": true, "kinetic_energy": "O 96%", "motion": "stretches Sb–O"}, {"frequency_cm-1": 632, "symmetry": "A2g", "relative_intensity": null, "raman_active": false, "kinetic_energy": "O 82%", "motion": "stretches Sb–O"}, {"frequency_cm-1": 642, "symmetry": "A1g", "relative_intensity": null, "raman_active": true, "kinetic_energy": "O 100%", "motion": "stretches Sb–O"}, {"frequency_cm-1": 644, "symmetry": "A1u", "relative_intensity": null, "raman_active": false, "kinetic_energy": "O 99%", "motion": "stretches Sb–O"}]}, "structure": {"cell": {"a": 5.435, "c": 10.744}, "sites": [["Sr", "2b", 0, 0, 0], ["Bi", "2c", "1/3", "2/3", 0.25], ["Sb", "2d", "2/3", "1/3", 0.25], ["O", "12i", 0.0151, 0.3814, 0.6445]], "relaxed_in": "r²SCAN", "starting_structure": "a calculated one from the Alexandria database"}, "ground_state": {"method": "r²SCAN", "program": "dft", "energy_above_hull_meV_per_atom": 14, "magnetic_order": "none"}, "notes_on_the_results": {"notes": ["The Born charges, as means over directions and each element's atoms, are 2.71 for Sr, 4.26 for Bi, 4.35 for Sb and −1.89 for O. A line's dipole needn't follow from the mean Born charges, since their principal values run from 2.83 to 4.98 for Bi, from 2.49 to 5.28 for Sb and from −2.60 to −1.14 for O."]}, "run_times": {"this_property": ["r²SCAN DFPT Γ-point phonons, permittivity and Born charges with their ground state (18 atoms, 75 k-points, further k-points of its own for the field's response): 39 s on 16 vCPUs (AMD EPYC)."]}}